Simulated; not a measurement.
{"formula": "KPuBr4", "space_group": "C2/m", "property": "magnetic ground state among collinear orders", "method": {"name": "r²SCAN+rVV10", "program": "dft", "known_error": "On compounds of Ce, Yb and the actinides in our tests, it told rightly whether a magnet has a net moment or is an antiferromagnet in 29 of 41, and gave moments to 30 of 43 that have no magnetic order."}, "notes": ["The moments are spins alone, and a site's is that within a sphere whose radius is about 0.4 of its atom's shortest bond.", "A label such as Br1 counts that element's sites, in the structure's order.", "The values with spin–orbit coupling rest on a further run, with no atom moved and the spins started along c. All the others leave it out. A small change in an actinide's spin doesn't show that the coupling matters little.", "A partly filled 5f shell has several states in r²SCAN, and a calculation can end in one that is up to 0.1 eV per atom above the lowest, with another gap and another ranking of the magnetic orders.", "The moments on plutonium are the spins alone, without the orbital moment, which opposes the spin and is usually as large or larger. The real moments on plutonium, and their order, may be quite different, or they may vanish. With five 5f electrons plutonium's real moment is about 1 μB at most, and with six it is zero, so a larger spin here doesn't mean a larger real moment.", "r²SCAN puts the filled 5f levels of plutonium too high and the empty ones too low, so the real gap may be much wider than r²SCAN's, as it was by 1.5 to 2 eV in our tests of three dioxides.", "With spin–orbit coupling a gap in r²SCAN+rVV10 is usually too narrow, so it needn't be nearer the real one than the gap without."], "caution": "Some of these results are doubtful; see the notes after them.", "values": {"magnetic_order": "ferromagnetic", "kind_of_order_is_decided_in_this_method": false, "net_moment_μB_per_formula_unit": 5.0, "magnetisation_T": 0.27, "site_moments_μB": {"Pu": 4.8, "Br1": -0.03}, "with_spin_orbit": {"sizes_of_spin_moments_μB": {"Pu": 4.62}, "net_spin_moment_μB_per_formula_unit": 4.85}, "without_it_on_the_same_k_points": {"sizes_of_spin_moments_μB": {"Pu": 4.8}, "net_spin_moment_μB_per_formula_unit": 5.0}, "list_of_orders": [{"order": "spins opposed in none of the Pu–Pu pairs at 4.52 Å, none at 6.36 Å and all at 8.29 Å", "energy_meV_per_magnetic_atom": 0.0}, {"order": "parallel spins", "energy_meV_per_magnetic_atom": 0}, {"order": "spins opposed in none of the Pu–Pu pairs at 4.52 Å, none at 6.36 Å and half at 8.29 Å", "energy_meV_per_magnetic_atom": 0.0}, {"order": "spins opposed in all of the Pu–Pu pairs at 4.52 Å, half at 6.36 Å and all at 8.29 Å", "energy_meV_per_magnetic_atom": 0.2}]}, "structure": {"cell": {"a": 11.889, "b": 4.52, "c": 8.29, "beta": 104.87}, "sites": [["K", "2a", 0, 0, 0], ["Pu", "2d", 0, 0.5, 0.5], ["Br", "4i", 0.1272, 0, 0.4078], ["Br", "4i", 0.3662, 0, 0.1653]], "relaxed_in": "r²SCAN+rVV10", "starting_structure": "a calculated one from the Alexandria database"}, "ground_state": {"method": "r²SCAN+rVV10", "program": "dft", "energy_above_hull_meV_per_atom": 71}, "notes_on_the_results": {"notes": ["By their coarse meshes of k-points, the list's energies can be several meV off.", "The lowest orders that were compared lie within 1 meV per magnetic atom of each other, so in this method the crystal would order only below about 10 K, if at all, unless other pairs of spins couple more strongly.", "The magnetic order is undecided, since the lowest states are too close to rank with confidence. One of them has opposed spins and no net moment, and the values are for another.", "This is the lowest state found from 11 collinear starts. The list's distances and energies, per Pu, are from rougher runs with fewer k-points, on the structure relaxed from parallel spins. With the full k-points, and relaxed only where that promised a gain, the best other state lies 0.1 meV per Pu higher. In the rougher runs, an opposed order at +0.9 meV per Pu has a gap in r²SCAN+rVV10 that is 0.16 eV wider than parallel spins'. The list leaves out further states, from +0.5 up.", "A run with spin–orbit coupling can settle in several states, so it was started both afresh and from the saved density of a run without the coupling. The start from the density gives the values with the coupling, since it ended 27 meV per Pu atom below the fresh start, which had a gap of 0.83 eV. These starts can't rule out a still lower state. Each run that read the density was on the DFT code, and its time includes a repeat of the run that saved it."]}}